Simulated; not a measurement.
{"material": "amorphous Zr₆₁Sr₃₉ oxide", "nominal_atomic_percent": {"O": 61.69, "Sr": 14.94, "Zr": 23.37}, "how_its_cells_were_made": "The learned potential PET-MAD-S 1.6 cooled 6 melts of about 100 atoms (starting temperature 4000 to 4400 K) at 89 to 97 K/ps, with its pressure corrected to DFT's, to 45% of their starting temperature, and then to 300 K in a few ps. VASP, in r²SCAN+rVV10 without spin, then relaxed each glass's atoms and volume at 0 K. Springs kept the hot anions from pairing. So fast a quench leaves more disorder than a real glass has, and the composition may really crystallise or unmix.", "cell": "Number 5 of 6. One cell's values scatter about the glass's.", "atoms_in_the_cell": {"O": 61, "Sr": 15, "Zr": 23}, "structure": {"method": "A learned potential's quench, last relaxed in r²SCAN+rVV10 by our DFT code.", "cubic_cell_side_angstrom": 11.309, "positions_angstrom": {"O": [[5.19, 2.45, 6.67], [8.23, 2.55, 6.71], [6.11, 4.85, 6.08], [9.12, 9.17, 10.2], [7.72, 6.25, 3.9], [3.74, 10.27, 5.04], [8.05, 4.89, 7.88], [3.53, 6.94, 1.64], [9.78, 0.3, 2.9], [9.72, 0.46, 10.28], [1.05, 8.21, 1.0], [0.05, 8.8, 8.5], [8.77, 9.13, 4.82], [1.92, 4.09, 6.77], [7.3, 2.55, 9.57], [10.0, 6.65, 11.28], [10.24, 2.87, 9.15], [2.87, 1.6, 5.82], [2.01, 7.06, 9.65], [7.55, 6.51, 10.14], [1.64, 2.03, 3.27], [4.66, 6.62, 10.64], [4.54, 1.14, 9.93], [11.06, 5.29, 8.26], [3.54, 9.31, 10.69], [0.97, 10.75, 10.42], [3.93, 4.11, 0.18], [9.73, 5.35, 5.88], [9.08, 10.08, 7.21], [1.23, 5.4, 1.16], [6.45, 9.04, 10.79], [7.62, 1.15, 0.71], [3.68, 6.13, 7.1], [0.57, 7.54, 3.52], [6.17, 8.73, 4.49], [8.3, 2.68, 3.37], [1.72, 10.34, 2.7], [3.22, 7.61, 4.36], [8.55, 3.98, 0.65], [1.36, 7.19, 6.52], [10.82, 2.32, 0.34], [7.09, 10.06, 2.32], [4.27, 9.42, 2.12], [2.11, 4.55, 9.68], [6.81, 0.34, 4.36], [2.12, 2.0, 11.21], [3.86, 4.27, 4.46], [6.53, 10.87, 7.45], [0.66, 0.13, 5.42], [5.23, 8.49, 6.94], [2.68, 9.48, 7.73], [2.06, 1.94, 8.59], [10.9, 2.8, 5.93], [6.18, 4.3, 2.41], [6.66, 7.36, 1.59], [7.74, 7.52, 7.06], [11.25, 0.59, 8.02], [9.38, 8.25, 1.91], [4.93, 4.08, 8.73], [4.27, 0.88, 3.03], [10.21, 5.11, 2.77]], "Sr": [[11.14, 9.0, 5.73], [6.26, 4.66, 11.12], [5.11, 6.27, 3.52], [4.2, 0.17, 7.38], [0.64, 5.41, 4.79], [3.36, 3.23, 2.29], [3.22, 0.0, 0.66], [5.97, 2.61, 4.4], [10.82, 2.58, 2.7], [9.52, 7.06, 8.73], [10.86, 10.2, 1.16], [5.71, 6.71, 8.48], [11.08, 4.6, 10.68], [9.34, 0.71, 5.63], [6.7, 11.23, 9.91]], "Zr": [[8.87, 2.24, 10.83], [3.48, 2.83, 9.88], [1.68, 5.78, 8.0], [8.12, 7.86, 0.08], [0.51, 1.42, 10.01], [1.13, 1.78, 6.75], [7.12, 9.37, 6.37], [1.9, 9.08, 9.5], [5.22, 10.42, 3.64], [7.85, 5.9, 5.94], [6.67, 3.28, 7.8], [3.38, 8.12, 6.28], [3.94, 4.11, 6.39], [10.13, 10.33, 8.84], [2.28, 0.42, 4.17], [2.84, 5.84, 11.22], [8.17, 4.5, 2.56], [7.84, 8.35, 3.27], [11.01, 6.78, 1.72], [4.95, 8.24, 0.49], [2.3, 8.36, 2.65], [7.92, 0.59, 2.58], [9.8, 3.8, 7.35]]}}, "density": {"method": "The volume that VASP's r²SCAN+rVV10 gave after the learned potential's quench.", "known_error": "It was 4% from the measured density (root mean square) in 45 oxide glasses and dense films.", "g_per_cm3": 5.04}, "thermal_conductivity": {"method": "Calculated by the harmonic theory of Allen and Feldman, in r²SCAN+rVV10 without spin, by our plane-wave PAW DFT code. That relaxed the cell's atoms again at its volume, to 0.003 eV/Å, and found its force constants by perturbation theory, at 500 eV and Γ. They were interpolated to 4×4×4 wavevectors, with the long-ranged forces of the Born charges. A mode's diffusivity sums its couplings to the others by the heat flux, and we gave that sum's delta function a Gaussian's standard deviation of 0.97 meV, which is four spacings of the lower half of the modes. The modes have Bose–Einstein statistics, and the structure is frozen at every temperature. Anharmonicity, the long free paths of sound waves, any electrons' heat and a film's interfaces are left out.", "known_error": "It usually reads low, and it failed its check on films. For about 55 bulk oxide glasses at room temperature, it gave a median 0.8 of the measured value, and 0.65 to 1.1 for eight in ten. About a quarter of those were measured as diffusivities, which we multiplied by our own heat capacities. For 19 oxide and nitride films the median was 0.8 too, but that range was 0.5 to 1.6, and it predicted the changes between one laboratory's films no better than assuming none. In–Zn and In–Ga–Zn oxides read 0.45 to 0.75, and no oxide of Hf or Zr could be checked. Other temperatures are nearly unchecked, and the cold values can be much lower still, as Si₃N₄'s was at 100 K.", "at_300_k_w_per_m_k": 0.828, "along_x_y_and_z_at_300_k_w_per_m_k": [0.919, 0.815, 0.748], "by_temperature_w_per_m_k": {"100 K": 0.455, "150 K": 0.609, "200 K": 0.712, "250 K": 0.781, "300 K": 0.828, "400 K": 0.884, "500 K": 0.914, "600 K": 0.931}}, "dielectric_response": {"method": "Perturbation theory in r²SCAN+rVV10 by our DFT code, on a shifted 2×2×2 mesh, with the ions' part from the harmonic modes at Γ. One soft mode can dominate that part in a cell.", "known_error": "These weren't themselves checked against measurements. In 356 oxide cells both constants were a median 2% above those of a method in VASP, whose static constant erred by about 25% against measured oxides. That one was 1.6 to 1.8 times too high for five of nine films with much La or Zr, and only 0.4 to 0.6 of the four highest measured constants, those of Nb₂O₅, SrTa₂O₆, LaLuO₃ and a bismuth borate.", "electronic_dielectric_constant": 3.98, "static_dielectric_constant": 20.3, "mean_born_charges_e": {"O": -2.46, "Sr": 2.56, "Zr": 4.85}}, "run_times": ["r²SCAN+rVV10 relaxation, perturbation theory with a field and Allen–Feldman sums in our DFT code (99 atoms): 611 s on 16 vCPUs (AMD EPYC)."]}